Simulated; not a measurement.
{"formula": "BaMg2Bi2", "space_group": "P-3m1", "property": "point defect", "of": {"defect": "Te on Bi's site"}, "method": {"name": "HSE06 supercell at one k-point, with the atoms held where r²SCAN+rVV10 left them after a search in PBEsol, and corrected for its size", "program": "VASP 6.6.1, with our DFT code for the band gap and the permittivities, and pydefect 0.10.1 for the correction", "known_error": "Twenty donors' levels were 0.13 eV from measured ones on average, but the eight deeper than 0.1 eV were 0.3 off and the worst 1.2."}, "notes": ["Charges from +1 to −1 were calculated, in a supercell of 50 atoms whose images lie 11.8 Å apart. There, at one mean-value k-point, away from Γ, VASP relaxed eight defect structures with PBEsol, and then, with r²SCAN+rVV10, the best at each charge that the defect held. A relaxation stops, often at its first step in the second functional, once it is predicted to gain under 4 meV more in the first or 8 meV in the second, and that gain is counted. One that runs out of steps may have up to 50 meV left. The size correction (after Kumagai and Oba) uses a static permittivity of 15.5 to 17.2 by axis.", "Only the nearest neighbours are listed, so longer bonds may be left out.", "A shallow level's depth isn't the hybrid's own, since the model takes its mass and permittivity from the study in r²SCAN.", "The remaining notes are on the crystal's structure and ground state.", "The ground state's two gaps alone don't show whether spin–orbit coupling has inverted the bands.", "Without spin–orbit coupling, the gap in r²SCAN+rVV10 of a compound of Pb, Bi or Po can be far wider than the real one, as it is in PbTe and Bi₂Te₃.", "With spin–orbit coupling a gap in r²SCAN+rVV10 is usually too narrow, unless the bands are inverted, so it needn't be nearer the real one than the gap without."], "caution": "Some of these results are doubtful; see the notes after them.", "values": {"host_band_gap_eV": 1.12, "stable_charges": [1, 0], "transition_levels": [{"charges": "+1/0", "above_valence_band_eV": 1.12, "below_conduction_band_eV": 0.0, "kind": "shallow donor"}]}, "structure": {"cell": {"a": 4.864, "c": 8.247}, "sites": [["Ba", "1a", 0, 0, 0], ["Mg", "2d", "1/3", "2/3", 0.3778], ["Bi", "2d", "1/3", "2/3", 0.7357]], "relaxed_in": "r²SCAN+rVV10", "starting_structure": "a measured one from the Crystallography Open Database"}, "ground_state": {"method": "r²SCAN+rVV10", "program": "our DFT code", "energy_above_hull_meV_per_atom": 0, "magnetic_order": "none"}, "notes_on_the_results": {"notes": ["VASP then ran HSE06 on two of the defect's structures and on the perfect cell, with the atoms held. Those are the states that were stable in r²SCAN or might become so, and the hybrid hasn't tested any other charge. The valence-band top is the perfect cell's highest level, moved by r²SCAN's step from its k-point to the true top, and the gap of 1.1 eV is HSE06's by our DFT code. These values leave out spin–orbit coupling, which narrows the ground state's gap by 0.59 eV.", "As the Fermi level rises through the gap, the defect's charge goes from +1 to 0. (+1/0) is shallow: no deeper state of its electron was found, and a hydrogen-like model with a calculated band mass of 0.1 free-electron masses binds it by under 0.01 eV. No negative state was found to be stable in the gap.", "Counting from the valence-band top, the study from r²SCAN+rVV10's energies, in the same gap, has (+1/0) shallow, under 0.01 eV from the conduction-band bottom by a hydrogen-like model.", "At a charge of +1, it has 4 Mg at 2.94 to 3.01 Å and 3 Ba at 3.65 Å, where Bi had 4 Mg at 2.96 Å and 3 Ba at 3.56 Å.", "In HSE06 some of the charge is in a band at a charge of 0, so that state is left out.", "At a charge of −1 the extra electrons spread widely from each of the search's usual starting structures that settled in PBEsol, whose conduction band lies too low. So four distorted starting structures were relaxed again at a k-point where that band lies 0.18 eV higher. None gave a settled structure with those electrons localised in the gap. A DX centre isn't ruled out.", "These further numbers aren't settled. A state at a charge of 0 isn't counted, since some of the charge is in a band. If it is counted, then by HSE06's own states, at +1 and 0, (+1/0) lies 0.05 eV inside the conduction band. The energy of so spread an electron depends on the cell. At its one k-point, the perfect crystal's lowest empty level lies 0.28 eV above the conduction-band bottom, and the electron gains up to 0.08 eV by exchange with itself."]}, "run_times": {"this_property": ["Our DFT code, r²SCAN single point, 2 runs (5 atoms): 4 s (75 k-points) and 6 s (288 k-points) on 4 vCPUs (AMD EPYC).", "Our DFT code, r²SCAN single point with band energies, 4 runs (5 atoms): from 5 s (75 k-points, bands at 12 k-points) to 8 s (75 k-points, bands at 68 k-points) on 4 vCPUs (AMD EPYC), summing to 26 s.", "Our DFT code, HSE06 single point with band energies (5 atoms, 144 k-points, bands at 2 k-points): 38 s on 16 vCPUs (AMD EPYC).", "Our DFT code, r²SCAN DFPT Γ-point phonons, permittivity and Born charges with their ground state (5 atoms, 196 k-points, 847-point k-mesh for the density and further k-points of its own for the field's response): 57 s on 16 vCPUs (AMD EPYC).", "pydefect, finite-size charge corrections, 8 runs: 2 s each on 4 vCPUs, summing to 16 s.", "Its runs, timed or not, include those on the perfect crystal, and the semilocal search for the defect's structures."]}}